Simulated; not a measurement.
{"formula": "K7Ta(SO4)6", "space_group": "R-3", "property": "band gap under pressure", "method": {"name": "r²SCAN, from cells of slightly less and more volume with the shape and atoms relaxed, at 0 K", "program": "dft", "known_error": "In our tests of r²SCAN on nine mostly stiff crystals without moments, the gap's dE/d ln V was on average 1.0 eV from the measured one and its dE/dP 7 meV per GPa, though a soft crystal's error per GPa can be many times that."}, "notes": ["The slopes leave out spin–orbit coupling, which can change them.", "The remaining notes are on the crystal's structure and ground state.", "In a wide-gap oxide of Ti, V, Nb, Ta, Mo or W, the gap in r²SCAN is typically 0 to 15% below the measured edge of absorption, by our tests.", "With spin–orbit coupling a gap in r²SCAN is usually too narrow, so it needn't be nearer the real one than the gap without."], "caution": "Some of these results are doubtful; see the notes after them.", "values": {"gap_slope_with_pressure_meV_per_GPa": -19.8, "gap_slope_with_log_volume_eV": 0.54, "least_direct_gap_slope_with_log_volume_eV": 0.56, "hydrostatic_bulk_modulus_GPa": 27.0}, "structure": {"cell": {"a": 15.257, "c": 9.233}, "sites": [["K", "3a", 0, 0, 0], ["K", "18f", 0.0639, 0.2834, 0.1149], ["Ta", "3b", 0, 0, 0.5], ["S", "18f", 0.0335, 0.1914, 0.7243], ["O", "18f", -0.0109, 0.1528, 0.8671], ["O", "18f", -0.0044, 0.7385, 0.3352], ["O", "18f", 0.0153, 0.9028, 0.3779], ["O", "18f", 0.1028, 0.5784, 0.389]], "relaxed_in": "r²SCAN", "starting_structure": "a measured one from the Crystallography Open Database"}, "ground_state": {"method": "r²SCAN", "program": "dft", "energy_above_hull_meV_per_atom": 0, "band_gap_eV": 4.15, "band_gap_with_spin_orbit_eV": 4.02, "magnetic_order": "none"}, "notes_on_the_results": {"notes": ["With 2% less and more volume (steps of 0.02 in ln V), and the shape and atoms relaxed, the pressure changes by +0.56 and −0.52 GPa, which is a bulk modulus of 27.0 GPa. Each 1% of volume changes a by 0.28% and c by 0.45%.", "The r²SCAN gap changes by −11 meV when squeezed and by +11 meV when stretched, so dE/d ln V is 0.54 eV and dE/dP is −19.8 meV per GPa.", "The least direct gap changes by −11 meV when squeezed and by +11 meV when stretched, so its dE/d ln V is 0.56 eV and its dE/dP is −20.6 meV per GPa.", "A slope of under 1 eV in the volume is within the method's error, so even its sign is unsure."]}, "run_times": {"this_property": ["r²SCAN relaxation in a fixed cell, 7 runs (38 atoms, 4×4×4 k-mesh): from 13 s (1 step) to 45 s (7 steps) on 16 vCPUs (AMD EPYC), summing to 3.2 min.", "r²SCAN single point with band energies, 3 runs (38 atoms, 3×3×3 k-mesh): from 8 s (bands at 10 k-points) to 12 s (bands at 16 k-points) on 16 vCPUs (AMD EPYC), summing to 29 s.", "Together these used 59 vCPU-minutes."]}}